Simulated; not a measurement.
{"series": "WF6* → WF5* + F* on tetragonal WSi₂(112)", "what_changes": "the layer that covers the face", "about": "These values are gathered from the members' own records, and the series may have further members that aren't given here. A pair of members is compared in the methods that have both. The methods disagree on it if two put it in opposite orders, each by more than any stated margin, and it's otherwise too close to tell if one is within that margin. Signs are counted likewise. A percentage is null where the mean size is within the margin. Agreement between methods doesn't show that they're right.", "quantities": [{"quantity": "the top above the free molecule, in eV", "methods_and_checks": ["Plane-wave PAW DFT. rev-vdW-DF2 made the structures and vibrations, from starts that learned potentials proposed, and r²SCAN+rVV10, optB88-vdW and RPBE are single points on those structures. optB88-vdW is close kin to rev-vdW-DF2, so their agreement shows little. RPBE has no dispersion, so it binds large fragments too weakly, to the slab and to each other. A star marks what is adsorbed. Energies are electronic, with no zero-point energy unless they say so. PET-MAD ran with D3 dispersion. A covered cell keeps its whole layer, and no barrier to getting through that is counted. Against 15 barriers of small molecules on Ru, Rh, Ir and NiAl, derived from measurements (three are those of functionals that match molecular beams, one of them RPBE), the mean absolute error was 0.41 eV (46% of the mean size) in rev-vdW-DF2, 0.50 (55%) in r²SCAN+rVV10, 0.35 (39%) in optB88-vdW and 0.16 (18%) in RPBE. On average rev-vdW-DF2 put the 7 from the gas 0.56 eV (77%) too low, the 5 splittings on the surface 0.29 eV (31%) too low and the 3 recombinations 0.28 eV (22%) too high. In rev-vdW-DF2, 29 differences between them of over 0.2 eV (0.87 on average) were 58% off, and 86% had the right sign. So rev-vdW-DF2 missed our pass mark (0.2 eV and 25%, with differences under 50% off and 85% right in sign). RPBE met it. Trends between faces are barely tested. No measured case had a halogen, a precursor or a large ligand, or was on Mo or a silicide. That check is of clean faces. Among spectators only two values were checked, water's binding among O on Ru and CO's barrier to burning among O on Rh (with 0.44 of a layer, against the measured 0.5), and the mean absolute error was 0.18 eV (20% of the mean size) in rev-vdW-DF2, 0.33 (37%) in r²SCAN+rVV10, 0.18 (21%) in optB88-vdW and 0.27 (30%) in RPBE. These are too few for a pass."], "members": [{"member": "none", "note": "The saddle's mode hardly changes the reacting W–F distance, so it's mainly another motion, such as a turn, a slide or an approach to the slab.", "rev-vdW-DF2": -0.89, "r²SCAN+rVV10": -1.36, "optB88-vdW": -1.02, "RPBE": 0.02}, {"member": "N(CH3)2*, 4 in the cell, or 3.2 a nm²", "note": "Its own record lists doubts.", "rev-vdW-DF2": -0.71, "r²SCAN+rVV10": -1.06, "optB88-vdW": -0.97, "RPBE": 0.69}, {"member": "CH3*, 6 in the cell, or 4.8 a nm²", "note": "Its own record lists doubts. ", "rev-vdW-DF2": 1.27, "r²SCAN+rVV10": 1.37, "optB88-vdW": 0.94, "RPBE": 2.66}, {"member": "I*, 6 in the cell, or 4.8 a nm²", "note": "On the lowest proposed path DFT found no saddle, and its start relaxed straight to the products. Its own record lists doubts. ", "r²SCAN+rVV10": 0.36, "optB88-vdW": 0.39, "RPBE": 1.74}, {"member": "Cl*, 8 in the cell, or 6.4 a nm²", "note": "Its own record lists doubts. ", "rev-vdW-DF2": 0.31, "r²SCAN+rVV10": 0.14, "optB88-vdW": 0.12, "RPBE": 0.87}, {"member": "H*, 9 in the cell, or 7.2 a nm²", "note": "On the lowest proposed path DFT couldn't converge this step's saddle, so the barrier is only an estimate, which may be too high or too low. Its own record lists doubts. ", "r²SCAN+rVV10": -0.5, "optB88-vdW": -0.32, "RPBE": 0.68}, {"member": "F*, 18 in the cell, or 14.5 a nm²", "note": "On the lowest proposed path DFT found no saddle, and its products relaxed straight back to the reactants. The path may rise further, so the barrier is a lower bound for it. Its own record lists doubts. ", "r²SCAN+rVV10": 0.84, "optB88-vdW": 0.75, "RPBE": 1.27}, {"member": "Si*, 18 in the cell, or 14.5 a nm²", "note": "The saddle's mode hardly changes the reacting W–F distance, so it's mainly another motion, such as a turn, a slide or an approach to the slab. Its own record lists doubts.", "rev-vdW-DF2": -0.29, "r²SCAN+rVV10": -0.54, "optB88-vdW": -0.49, "RPBE": 0.35}, {"member": "W*, 23 in the cell, or 18.5 a nm²", "note": "On the lowest proposed path DFT couldn't converge this step's saddle, so the barrier is only an estimate, which may be too high or too low. Its own record lists doubts.", "rev-vdW-DF2": -4.57, "r²SCAN+rVV10": -5.61, "optB88-vdW": -4.65, "RPBE": -3.11}]}]}